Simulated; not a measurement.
{"formula": "CaAgSn", "space_group": "Imm2", "property": "Bader charges", "method": {"name": "r²SCAN, with Bader's analysis of the density", "program": "our DFT code", "known_error": "In our tests on over 100 crystals, our DFT code's and VASP's mean charges of an element differed by 0.01 e in the median, and by about 0.3 e at most, in perchlorates, where our DFT code's match a calculation with all the electrons."}, "notes": ["Sites are numbered by element in the order of the structure's list, and are given only where an element's atoms differ by 0.05 e or more.", "A Bader charge is not an oxidation state: in a salt it's usually smaller, and in an alloy it also counts how the atoms share the space.", "Our own script averages the atoms' charges, and gives any maximum of the density on a bond between two like atoms of a non-metal or metalloid to those atoms.", "Electrons between the atoms, as in an electride, count as an atom's unless the density has a maximum there.", "The values leave out spin–orbit coupling."], "structure": {"cell": {"a": 4.805, "b": 22.199, "c": 8.311}, "sites": [["Ca", "2a", 0, 0, 0], ["Ca", "2b", 0, 0.5, 0.0282], ["Ca", "4d", 0, 0.1656, 0.0328], ["Ca", "4d", 0, 0.3343, 0.9948], ["Ag", "4d", 0, 0.08, 0.3469], ["Ag", "4d", 0, 0.2432, 0.6796], ["Ag", "4d", 0, 0.3966, 0.3442], ["Sn", "4d", 0, 0.0761, 0.6815], ["Sn", "4d", 0, 0.2593, 0.3476], ["Sn", "4d", 0, 0.4307, 0.6759]], "relaxed_in": "r²SCAN", "starting_structure": "a calculated one from the Alexandria database"}, "values": {"mean_charges_e": {"Ca": 1.39, "Ag": -0.67, "Sn": -0.72}, "charges_of_unlike_sites_e": {"Ca1": 1.36, "Ca2": 1.36, "Ca3": 1.4, "Ca4": 1.41, "Sn1": -0.69, "Sn2": -0.77, "Sn3": -0.7}, "mean_basin_volumes_Å3": {"Ca": 14.7, "Ag": 26.8, "Sn": 32.4}}, "ground_state": {"method": "r²SCAN", "program": "our DFT code", "energy_above_hull_meV_per_atom": 0, "magnetic_order": "none"}, "run_times": {"this_property": ["Our DFT code, r²SCAN single point with Bader charges (18 atoms, 240 k-points): 83 s on 16 vCPUs (Intel Xeon)."]}}